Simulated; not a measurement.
{"formula": "CsLiOsCl6", "space_group": "P312", "property": "magnetic ground state among collinear orders", "method": {"name": "r²SCAN+rVV10", "program": "dft", "known_error": "On insulators without a U in our tests, it told rightly whether a magnet has a net moment or is an antiferromagnet in 124 of 135, missed measured ordered moments by 0.4 μB on average, and gave an order to 9 of 22 that really have none. Its competing phases and elements may have used any of our builds. Put on one zero, their energies agreed within 0.13 meV per atom in nine of ten, but about one magnetic run in fifty ended in another state."}, "notes": ["The moments are spins alone, and a site's is that within a sphere whose radius is about 0.4 of its atom's shortest bond. That holds only a third to three quarters of a 4d or 5d ion's spin.", "The values with spin–orbit coupling rest on a further run, with no atom moved and the spins started along c. All the others leave it out.", "Without a U, the gap in r²SCAN+rVV10 of a compound with moments on an open d shell can be several times too narrow.", "The magnetic orders were compared without spin–orbit coupling, which is strong on Os, and can change which is lowest."], "caution": "Some of these results are doubtful; see the notes after them.", "structure": {"cell": {"a": 6.304, "c": 7.759}, "sites": [["Cs", "1a", 0, 0, 0], ["Li", "1d", "1/3", "2/3", 0.5], ["Os", "1f", "2/3", "1/3", 0.5], ["Cl", "6l", 0.3751, 0.0212, 0.6748]], "relaxed_in": "r²SCAN+rVV10", "starting_structure": "a calculated one from the Alexandria database"}, "values": {"magnetic_order": "ferromagnetic", "kind_of_order_is_decided_in_this_method": false, "net_moment_μB_per_formula_unit": 2.0, "magnetisation_T": 0.087, "site_moments_μB": {"Os": 1.2, "Cl": 0.05}, "with_spin_orbit": {"sizes_of_spin_moments_μB": {"Os": 1.1}, "net_spin_moment_μB_per_formula_unit": 1.86}, "without_it_on_the_same_k_points": {"sizes_of_spin_moments_μB": {"Os": 1.2}, "net_spin_moment_μB_per_formula_unit": 2.0}, "list_of_orders": [{"order": "spins opposed in none of the Os–Os pairs at 6.30 Å and all at 7.76 Å", "energy_meV_per_magnetic_atom": -0.3}, {"order": "spins opposed in none of the Os–Os pairs at 6.30 Å and half at 7.76 Å", "energy_meV_per_magnetic_atom": -0.1}, {"order": "parallel spins", "energy_meV_per_magnetic_atom": 0}, {"order": "spins opposed in 2/3 of the Os–Os pairs at 6.30 Å and none at 7.76 Å", "energy_meV_per_magnetic_atom": 1.7}]}, "ground_state": {"method": "r²SCAN+rVV10", "program": "dft", "energy_above_hull_meV_per_atom": 70}, "notes_on_the_results": {"notes": ["By their coarse meshes of k-points, the list's energies can be several meV off.", "The magnetic order is undecided, since the lowest states are too close to rank with confidence. One of them has opposed spins and no net moment, and the values are for another.", "No state is clearly lower than this one, of those found from six collinear starts. The list's distances and energies, per Os, are from rougher runs with fewer k-points, on the structure relaxed from parallel spins. With the full k-points, and relaxed only where that promised a gain, the best other state lies 0.3 meV per Os lower. That is so slight that parallel spins are shown by convention. In the rougher runs, an opposed order at +1.8 meV per Os has a gap in r²SCAN+rVV10 that is 0.07 eV wider than parallel spins'. The list leaves out further states, from +1.8 up.", "By the formula's charges, its Os has four 5d electrons, and in an octahedron spin–orbit coupling usually leaves such an ion with no moment (J = 0). So the real crystal may well have no moments on Os, and no order of them. In our tests K₂OsBr₆ and Ba₂YIrO₆ kept their moments even with the coupling, though both are really non-magnetic (Warzanowski et al., doi:10.1103/PhysRevB.108.125120, 2023; and Hammerath et al., arXiv:1707.06027, 2017)."]}}